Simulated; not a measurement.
{"material": "amorphous Sb₅₀Te₅₀", "family": "selector and phase-change alloys", "design": {"base": "Sb", "second": "Te", "second_percent": 50, "third": null, "third_percent": 0, "fourth": null, "fourth_percent": 0}, "nominal_atomic_percent": {"Sb": 50.0, "Te": 50.0}, "method": "One cell of this glass, which learned potentials quenched from the melt and DFT then relaxed. One cell's values scatter about the glass's. The melts were cooled under a load, which was chosen to bring six trial glasses near their measured densities. So fast a quench leaves more disorder than a real glass has, and the composition may really crystallise or unmix. The cells were relaxed in r²SCAN+rVV10 at one k-point, without spin, first by VASP and then more tightly by our DFT code, which moved this cell's atoms by up to 0.10 Å. The density, the neighbours, the spectrum and HSE06's levels are our DFT code's, of the cells as it left them. The moduli, the formation energy and any dielectric constant are VASP's, of the cells as VASP had left them. A cell counts as relaxed if no force is over 0.15 eV/Å. A learned potential proposes how the ions follow a strain or a field, and directions in which it slides are pinned. That can leave one cell's modulus a fifth too high. The moduli are Voigt's averages, an upper bound. Neighbours are counted within 0.4 Å of the sum of their covalent radii but not across four-membered rings, and their means are over the atoms. The mean bond length averages each kind of bond's median. The formation energy is from the elements' crystals and molecules, whose runs had their own cutoff and k-meshes, with no correction. The electrons' responses are plain r²SCAN's. The spectrum is our DFT code's, of independent electrons on a 2×2×2 mesh, with the empty bands raised by HSE06's shift. Tauc's line is fitted where α is 100,000 to 400,000 per cm. The index is at 1550 nm, from that spectrum alone. The index leaves out the defects' absorption, below the Tauc gap or under 0.25 eV in r²SCAN. A nearly gapless cell's index can be a fifth from the others'. In plain r²SCAN this cell's gap is 0.69 eV at Γ, but 0.41 eV on the spectrum's mesh, so a gap at Γ overstates its band gap.", "check_against_measurements": {"summary": "Against measurements on chalcogenide films and glasses, this method's mean error, and its root-mean-square error in a change, were: density 3% low and 4% (32 cases, and 1 with no value); Young's modulus 14% low and 20% (32 cases); index 7% high and 11% (18 cases); dielectric constant κ 4% high and 24% (8 cases, and 2 with no value); Tauc gap 22% low and 29% (27 cases). Over amorphous materials of all sorts, they were 1% high and 2% for 50 bond lengths, and 1% high and 13% for 53 coordination numbers. Between like materials the Tauc gap did no better than predicting no change. There were too few cases to judge dielectric constant κ. No formation energy or thermal conductivity was compared. The check didn't have our DFT code's relaxation, spectra and levels, so the errors with those are untested.", "properties": {"density": {"bar": "met", "least_change_taken_as_resolved": "10%"}, "Young's modulus": {"bar": "missed, with an error in a change of 20%, against a bar of 13% and 44% for predicting no change", "least_change_taken_as_resolved": "22%"}, "refractive index": {"bar": "missed, with an error in a change of 11%, against a bar of 3.5% and 22% for predicting no change", "least_change_taken_as_resolved": "13%"}, "mean bond length": {"bar": "missed, with an error in a change of 2.7% among films, against a bar of 2% and 22% for predicting no change", "least_change_taken_as_resolved": "4%"}, "mean coordination number": {"bar": "missed, with an error in a change of 13% (15% among films), against a bar of 10% and 69% for predicting no change", "least_change_taken_as_resolved": "17%"}}, "failed": {"Tauc gap, between like materials": "an error in a change of 29%, against a bar of 9% and 24% for predicting no change"}}, "atoms_in_the_cell": {"Sb": 50, "Te": 50}, "density_g_per_cm3": 5.888, "youngs_modulus_gpa": null, "mean_coordination": 2.64, "mean_bond_length_angstrom": 2.884, "formation_energy_ev_per_atom": 0.028, "refractive_index": 5.124, "tauc_gap_ev": 0.586, "bulk_modulus_gpa": null, "shear_modulus_gpa": null, "hse06_gap_between_levels_at_gamma_ev": 0.911, "failures": ["It gave no response to a field. The electrons didn't reach self-consistency."], "structure_from_the_learned_potential": {"cubic_cell_side_angstrom": 14.995, "positions_angstrom": {"Sb": [[12.926, 11.781, 6.518], [5.993, 13.036, 3.761], [5.042, 4.058, 13.344], [6.451, 2.393, 3.265], [9.412, 13.463, 8.432], [13.86, 1.982, 10.446], [6.413, 8.801, 3.107], [2.513, 6.623, 11.867], [6.387, 11.405, 6.142], [0.992, 9.359, 14.523], [5.549, 6.15, 6.601], [7.304, 10.963, 10.498], [9.564, 8.796, 6.235], [14.787, 4.664, 14.078], [11.136, 1.958, 2.455], [3.236, 13.055, 4.527], [14.292, 9.538, 3.498], [4.763, 9.505, 9.947], [6.222, 14.064, 7.502], [0.246, 4.571, 11.176], [12.783, 6.974, 7.498], [13.381, 4.289, 4.83], [3.441, 10.838, 13.425], [1.742, 6.206, 6.674], [12.33, 14.849, 13.454], [4.08, 13.038, 9.368], [9.276, 1.98, 0.253], [0.011, 13.02, 2.014], [0.418, 10.462, 6.062], [10.075, 5.765, 3.059], [7.352, 3.963, 7.578], [0.39, 8.618, 11.756], [4.075, 0.401, 11.554], [11.946, 10.503, 0.195], [7.817, 10.898, 0.149], [8.573, 2.744, 5.16], [11.122, 3.782, 9.334], [2.367, 4.737, 3.056], [12.428, 6.995, 13.228], [9.713, 7.736, 0.901], [2.794, 2.961, 11.872], [3.034, 3.145, 8.97], [11.931, 14.844, 8.887], [9.1, 3.462, 11.407], [8.989, 7.177, 9.995], [0.037, 1.175, 6.432], [8.442, 8.881, 12.267], [3.836, 2.944, 0.737], [8.976, 14.111, 12.613], [4.759, 0.162, 0.456]], "Te": [[11.431, 9.378, 8.292], [13.917, 12.781, 8.906], [2.047, 10.867, 10.944], [6.502, 12.634, 12.689], [7.174, 8.483, 8.239], [5.336, 11.462, 1.44], [7.862, 0.216, 1.978], [9.4, 11.696, 5.969], [14.257, 11.795, 14.091], [1.748, 10.785, 2.455], [4.836, 8.298, 12.602], [12.722, 6.061, 10.332], [13.23, 0.621, 1.051], [1.231, 2.273, 14.804], [0.123, 2.289, 3.817], [14.732, 14.731, 11.918], [13.232, 7.996, 0.857], [11.792, 7.805, 4.561], [0.141, 6.369, 4.039], [3.752, 4.051, 5.428], [3.575, 6.071, 9.045], [7.011, 5.236, 10.512], [8.684, 0.005, 5.748], [10.626, 12.514, 11.024], [2.048, 0.023, 9.329], [3.509, 11.247, 7.269], [2.035, 6.309, 14.819], [12.378, 4.444, 1.845], [12.477, 11.672, 2.882], [3.502, 8.413, 5.365], [7.397, 6.434, 4.439], [8.987, 10.173, 2.777], [12.072, 2.572, 12.592], [0.313, 8.357, 8.09], [6.856, 7.614, 0.595], [2.745, 14.076, 13.705], [9.967, 5.687, 13.786], [9.775, 13.061, 0.152], [11.311, 9.455, 12.208], [7.814, 4.134, 1.351], [10.085, 5.359, 7.219], [5.626, 2.057, 8.961], [3.505, 7.398, 2.777], [2.514, 14.923, 2.452], [14.73, 4.085, 7.534], [9.005, 1.522, 9.296], [6.445, 1.605, 13.153], [14.976, 13.457, 5.025], [4.363, 0.361, 5.802], [12.204, 1.042, 6.309]]}}, "structure_relaxed_by_dft": {"cubic_cell_side_angstrom": 15.206, "positions_angstrom": {"Sb": [[13.089, 11.515, 6.89], [6.241, 13.165, 3.659], [4.795, 4.2, 13.651], [6.489, 1.941, 3.267], [10.138, 13.633, 8.674], [14.082, 2.167, 10.772], [6.363, 8.874, 2.813], [2.178, 7.308, 11.85], [6.719, 11.323, 5.832], [0.991, 10.072, 14.544], [5.69, 5.974, 6.835], [7.526, 11.096, 10.484], [9.707, 8.542, 6.272], [15.099, 4.829, 14.288], [11.275, 2.17, 2.344], [3.53, 13.225, 4.677], [14.741, 9.723, 3.531], [4.836, 9.946, 10.064], [6.929, 13.824, 7.362], [0.414, 4.576, 11.447], [13.049, 6.794, 7.76], [13.321, 4.502, 4.454], [3.443, 11.546, 13.652], [1.885, 6.153, 7.022], [12.34, 0.034, 13.645], [3.992, 13.869, 8.992], [9.33, 2.138, 0.239], [0.117, 13.382, 2.551], [0.487, 10.557, 6.181], [9.919, 5.904, 3.04], [7.459, 3.704, 7.788], [0.044, 9.283, 11.966], [4.055, 0.369, 11.98], [12.131, 10.716, 0.389], [7.885, 11.216, 15.001], [8.473, 2.55, 5.265], [11.065, 3.634, 9.539], [2.302, 4.937, 3.257], [13.169, 7.566, 13.242], [9.481, 7.568, 0.646], [2.79, 2.979, 11.964], [3.158, 2.956, 9.097], [12.638, 14.981, 9.05], [9.131, 3.603, 11.792], [9.009, 7.225, 10.143], [0.347, 1.629, 6.417], [8.546, 9.023, 12.367], [3.608, 3.045, 0.823], [8.988, 14.656, 12.502], [4.611, 0.303, 0.776]], "Te": [[11.67, 9.27, 8.357], [14.206, 12.611, 9.19], [2.696, 11.848, 10.923], [6.624, 13.027, 12.446], [7.209, 8.472, 8.356], [5.485, 11.851, 1.267], [8.212, 0.064, 1.885], [9.541, 11.292, 5.554], [14.322, 12.192, 14.43], [1.844, 11.138, 2.502], [4.592, 8.732, 12.696], [12.695, 5.827, 10.439], [13.112, 0.403, 1.17], [1.029, 2.363, 15.162], [15.157, 2.478, 3.722], [14.827, 15.094, 12.277], [13.535, 8.219, 0.758], [11.714, 7.839, 4.302], [0.126, 6.483, 4.379], [3.905, 3.979, 5.366], [3.928, 5.962, 9.135], [7.076, 5.298, 10.796], [9.062, 15.074, 5.89], [10.768, 12.813, 11.372], [1.643, 0.306, 9.399], [3.703, 11.542, 7.45], [2.27, 6.403, 14.568], [12.524, 4.676, 1.703], [12.811, 11.762, 3.053], [3.574, 8.454, 5.716], [7.541, 6.809, 4.422], [9.08, 10.008, 2.234], [12.22, 2.767, 12.905], [0.352, 8.097, 8.469], [6.666, 7.447, 0.415], [2.601, 14.419, 14.225], [10.069, 5.573, 13.596], [9.902, 13.148, 15.158], [11.405, 9.697, 12.444], [7.543, 3.93, 1.492], [10.148, 5.199, 7.372], [5.707, 1.787, 9.305], [3.455, 7.658, 3.056], [2.614, 0.125, 2.93], [15.06, 4.025, 7.81], [8.959, 0.742, 9.798], [6.201, 1.619, 13.39], [0.122, 13.376, 5.454], [4.739, 0.104, 6.302], [12.818, 0.925, 6.471]]}}, "structure_as_vasp_had_left_it": {"cubic_cell_side_angstrom": 15.207, "positions_angstrom": {"Sb": [[13.132, 11.592, 6.882], [6.218, 13.174, 3.642], [4.837, 4.217, 13.665], [6.47, 1.975, 3.288], [10.062, 13.644, 8.707], [14.09, 2.149, 10.737], [6.376, 8.836, 2.833], [2.19, 7.291, 11.854], [6.732, 11.34, 5.817], [1.002, 10.059, 14.537], [5.682, 6.024, 6.828], [7.538, 11.106, 10.506], [9.701, 8.626, 6.275], [15.091, 4.819, 14.256], [11.286, 2.142, 2.369], [3.496, 13.189, 4.644], [14.672, 9.681, 3.582], [4.854, 9.934, 10.071], [6.869, 13.838, 7.366], [0.427, 4.578, 11.404], [12.974, 6.822, 7.712], [13.361, 4.438, 4.471], [3.456, 11.567, 13.639], [1.852, 6.158, 6.97], [12.295, 0.061, 13.639], [3.981, 13.845, 8.988], [9.34, 2.123, 0.255], [0.082, 13.336, 2.512], [0.499, 10.531, 6.218], [9.963, 5.874, 3.079], [7.447, 3.756, 7.816], [0.048, 9.273, 11.947], [4.095, 0.402, 11.926], [12.13, 10.702, 0.388], [7.904, 11.189, 15.027], [8.458, 2.577, 5.293], [11.082, 3.655, 9.55], [2.344, 4.887, 3.222], [13.183, 7.549, 13.247], [9.532, 7.564, 0.69], [2.829, 3.01, 11.961], [3.138, 3.005, 9.081], [12.573, 15.001, 9.075], [9.144, 3.625, 11.808], [9.027, 7.228, 10.151], [0.298, 1.571, 6.447], [8.561, 9.02, 12.384], [3.637, 3.011, 0.816], [8.99, 14.651, 12.558], [4.635, 0.261, 0.725]], "Te": [[11.64, 9.307, 8.365], [14.198, 12.662, 9.219], [2.683, 11.831, 10.906], [6.625, 13.002, 12.501], [7.225, 8.493, 8.362], [5.482, 11.799, 1.272], [8.195, 0.07, 1.921], [9.564, 11.391, 5.574], [14.332, 12.189, 14.443], [1.8, 11.071, 2.517], [4.614, 8.719, 12.696], [12.741, 5.842, 10.425], [13.135, 0.402, 1.154], [1.023, 2.367, 15.188], [15.191, 2.406, 3.729], [14.793, 15.083, 12.281], [13.581, 8.221, 0.767], [11.761, 7.828, 4.385], [0.144, 6.449, 4.302], [3.929, 3.986, 5.374], [3.891, 6.004, 9.124], [7.068, 5.313, 10.805], [9.034, 15.097, 5.928], [10.769, 12.811, 11.397], [1.656, 0.339, 9.471], [3.723, 11.522, 7.434], [2.27, 6.393, 14.579], [12.538, 4.645, 1.707], [12.778, 11.763, 3.067], [3.552, 8.451, 5.66], [7.541, 6.741, 4.427], [9.094, 9.996, 2.287], [12.233, 2.798, 12.885], [0.326, 8.145, 8.39], [6.714, 7.444, 0.409], [2.613, 14.425, 14.159], [10.086, 5.624, 13.594], [9.912, 13.141, 0.006], [11.426, 9.698, 12.448], [7.591, 3.951, 1.522], [10.172, 5.224, 7.366], [5.693, 1.809, 9.244], [3.469, 7.618, 3.001], [2.61, 0.076, 2.863], [14.993, 4.034, 7.74], [8.928, 0.77, 9.866], [6.25, 1.64, 13.38], [0.124, 13.396, 5.427], [4.688, 0.1, 6.253], [12.75, 0.917, 6.475]]}}, "notes_on_the_results": {"why_null": "Values of youngs_modulus_gpa, bulk_modulus_gpa and shear_modulus_gpa that aren't known to be sound are left out."}, "run_times": ["melt and quench on a learned NEP in LAMMPS, and an anneal on PET-MAD-S 1.6, 6 runs (100 atoms): 1,160 to 1,489 s each on 4 vCPUs (AMD EPYC).", "r²SCAN+rVV10 relaxation in our DFT code, 5 runs (100 atoms): 143 to 884 s each on 8 vCPUs (AMD EPYC, Intel Xeon).", "r²SCAN optical spectrum and HSE06 levels in our DFT code, 5 runs (100 atoms): 145 to 417 s each on 16 vCPUs (AMD EPYC, Intel Xeon)."]}